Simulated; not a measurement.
{"formula": "Sn3TeSe6", "space_group": "P2_1/m", "property": "electric field gradients and quadrupole couplings", "method": {"name": "r²SCAN+rVV10", "program": "dft", "known_error": "These runs use's own PAW data, which differ from the ground state's."}, "notes": ["The gradients are for atoms at rest. Vzz is the tensor's principal value of largest size. A site's number counts its element's sites in the structure's order.", "Spin–orbit coupling is left out, which can move the gradients at and beside Sn and Te. In our tests it moved some heavy elements' by next to nothing, and Bi's in Bi₂Se₃ by over half."], "caution": "Some of these results are doubtful; see the notes after them.", "values": {"sites": {"Sn1": {"Vzz_1e21_V_per_m2": -8.55, "asymmetry": 0.02}, "Sn2": {"Vzz_1e21_V_per_m2": -11.2, "asymmetry": 0.04}, "Sn3": {"Vzz_1e21_V_per_m2": -2.66, "asymmetry": 0.4}, "Te": {"Vzz_1e21_V_per_m2": -22.8, "asymmetry": 0.03}, "Se1": {"Vzz_1e21_V_per_m2": -39.6, "asymmetry": 0.17, "Vzz_axis": "along c"}, "Se2": {"Vzz_1e21_V_per_m2": -9.37, "asymmetry": 0.76, "Vzz_axis": "at 66° to its shortest bond (to Sn)"}, "Se3": {"Vzz_1e21_V_per_m2": 10.6, "asymmetry": 0.53, "Vzz_axis": "at 87° to its shortest bond (to Sn)"}, "Se4": {"Vzz_1e21_V_per_m2": -9.91, "asymmetry": 0.0, "Vzz_axis": "at 73° to its shortest bond (to Sn)"}, "Se5": {"Vzz_1e21_V_per_m2": 9.54, "asymmetry": 0.86, "Vzz_axis": "at 15° to its shortest bond (to Sn)"}, "Se6": {"Vzz_1e21_V_per_m2": 45.9, "asymmetry": 0.16, "Vzz_axis": "along c (towards a neighbouring Te)"}}}, "structure": {"cell": {"a": 12.593, "b": 3.944, "c": 12.322, "beta": 112.65}, "sites": [["Sn", "2e", 0.0781, 0.25, 0.2489], ["Sn", "2e", 0.3776, 0.25, 0.0553], ["Sn", "2e", 0.637, 0.25, 0.5864], ["Te", "2e", 0.7684, 0.25, 0.258], ["Se", "2e", 0.0699, 0.25, 0.656], ["Se", "2e", 0.2452, 0.25, 0.4734], ["Se", "2e", 0.4168, 0.25, 0.851], ["Se", "2e", 0.487, 0.25, 0.3611], ["Se", "2e", 0.7945, 0.25, 0.8081], ["Se", "2e", 0.7941, 0.25, 0.0593]], "relaxed_in": "r²SCAN+rVV10", "starting_structure": "a calculated one from the Alexandria database"}, "ground_state": {"method": "r²SCAN+rVV10", "program": "dft", "energy_above_hull_meV_per_atom": 119, "magnetic_order": "none"}, "notes_on_the_results": {"notes": ["By Löwdin's projections in the DFT code, Se1's p orbital along the axis of Vzz holds 1.77 electrons, and the two across it 1.31 each on average; Se3's p orbital along the axis of Vzz holds 1.44 electrons, and the two across it 1.53 each on average; Se6's p orbital along the axis of Vzz holds 1.10 electrons, and the two across it 1.61 each on average. These counts move charge from anions to cations, so they compare only between sites with like neighbours, and to about 0.03 electron. In our tests such counts followed large changes of a gradient, but not always those of about 10%.", "At Sn1, Sn2, Sn3 and Te, a coarser mesh of k-points may change the gradient by up to a quarter, or by 0.04 × 10²¹ V/m² where it is small.", "Where the asymmetry is near 1, Vzz's sign and axis say little.", "The remaining notes are on the crystal's structure and ground state.", "The ground state's bands, in r²SCAN+rVV10, touch or overlap only slightly, and that functional can close a real gap."]}, "run_times": {"this_property": ["r²SCAN+rVV10 single point with electric field gradients (20 atoms, 320 k-points): 1.9 min on 16 vCPUs (Intel Xeon).", "r²SCAN+rVV10 single point with electric field gradients on a coarser k-mesh as a check (20 atoms, 168 k-points): 34 s on 16 vCPUs (Intel Xeon).", "r²SCAN+rVV10 single point (20 atoms, 72 k-points): 53 s on 16 vCPUs (Intel Xeon).", "Together these used 53 vCPU-minutes."]}}